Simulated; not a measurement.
{"formula": "LaVO4", "space_group": "I4_1/a", "property": "elastic stiffness", "method": {"name": "r²SCAN, from the stresses under strains of about 1% with the atoms relaxed, at 0 K", "program": "dft", "known_error": "In our tests of r²SCAN on semiconductors and insulators without moments, the bulk modulus was typically 6% from the measured one (167 crystals), and the shear modulus 4%, mostly too high (57)."}, "notes": ["The constants are the independent ones, in Voigt's notation, with x along a and y in the plane of a and b.", "The first three moduli are a polycrystal's, as Hill's means of Reuss's and Voigt's bounds, and they give the sound speeds and the Debye temperature. The hydrostatic bulk modulus is a single crystal's, in the limit of zero pressure. The minimum conductivity is Cahill's estimate of what vibrations alone would carry in the same solid fully disordered, at high temperature, and isn't the crystal's.", "An elastically stable crystal can still have unstable vibrations.", "The remaining notes are on the crystal's structure and ground state.", "In our tests on thirteen oxides of pentavalent V, the gap in r²SCAN was from 13% narrower than the measured one to 30% wider, and more often wider."], "caution": "The crystal's structure or ground state is in some doubt; see the notes after the results.", "structure": {"origin_choice": 2, "cell": {"a": 5.199, "c": 11.951}, "sites": [["La", "4a", 0, 0.25, 0.125], ["V", "4b", 0, 0.25, 0.625], ["O", "16f", 0.1269, 0.0022, 0.7025]], "relaxed_in": "r²SCAN", "starting_structure": "a guess, made by putting other elements into a known structure and scaling its cell"}, "values": {"bulk_modulus_GPa": 135, "shear_modulus_GPa": 47.8, "young_modulus_GPa": 128, "poisson_ratio": 0.34, "elastically_stable": true, "elastic_constants_GPa": {"C11": 201, "C12": 115, "C13": 99.8, "C33": 188, "C44": 50.9, "C66": 59.6, "C16": -23.4}, "density_g_per_cm3": 5.22, "hydrostatic_bulk_modulus_GPa": 135, "bulk_modulus_bounds_GPa": [135, 135], "shear_modulus_bounds_GPa": [45.1, 50.6], "universal_anisotropy_index": 0.61, "bulk_over_shear_modulus": 2.82, "young_moduli_along_x_y_z_GPa": [102, 102, 124], "linear_compressibilities_along_x_y_z_per_TPa": [2.24, 2.24, 2.95], "longitudinal_sound_speed_km_per_s": 6.17, "transverse_sound_speed_km_per_s": 3.03, "mean_sound_speed_km_per_s": 3.4, "debye_temperature_K": 426, "minimum_lattice_thermal_conductivity_W_per_m_K": 1.2}, "measured": ["Measured on LaVO4 (P21/c): bulk modulus 106 GPa (equation of state).", "Measured on LaVO4 (P21/c): bulk modulus 99 GPa (equation of state)."], "ground_state": {"method": "r²SCAN", "program": "dft", "energy_above_hull_meV_per_atom": 18, "magnetic_order": "none"}, "notes_on_the_results": {"notes": ["The remaining notes are on the crystal's structure and ground state.", "The crystal's relaxation began in space group C2/c with 12 atoms in the primitive cell, and ended within 0.03 Å of the higher symmetry of space group I4_1/a.", "The crystal lies 18 meV per atom above another structure of this formula, one from the Materials Project in space group I4_1/amd.", "Another structure of this formula, a measured one (COD 2300278) in space group P2_1/c, lies 8 meV per atom below the crystal."]}, "run_times": {"this_property": ["r²SCAN relaxation in a fixed cell for the elastic constants, 5 runs (12 atoms, 128 k-points): from 6 s (1 step) to 20 s (5 steps) on 16 vCPUs (AMD EPYC), summing to 70 s."]}}